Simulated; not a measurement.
{"formula": "Mg5Al7O16", "space_group": "P2/m", "property": "surface energy and work function", "of": {"face": "(0 1 0)", "terminations": ["Mg2Al2O4, with 2 O at 1.27 Å beneath it as cut", "2 O, with 2 Al at 0.16 Å beneath it as cut"]}, "method": {"name": "r²SCAN on a slab", "program": "dft", "known_error": "In our r²SCAN tests on four faces of Fe and Ni, work functions were 0.25 to 1.0 eV too low, and Fe's mean surface energy matched measurement; other magnets' are untested."}, "notes": ["The slab was started in the crystal's magnetic order, and no other was tried at the face.", "The surface stress is rough: in our test on one face of a metal, it went from 0.8 to 1.9 N/m with the mesh and the thickness.", "The cut breaks 17.1 Al–O (1.92 to 1.94 Å) and 4.3 Mg–O (1.95 Å) bonds per nm², for the two new faces together.", "The slab's two sides differ, so its energy and stress are their means, and any pair of numbers is in the order of the terminations.", "The slab is bare and stoichiometric. A learned potential (PET-OMat) chose its cut and starting positions, from which r²SCAN relaxed it, with its middle held. A reconstruction may have been missed, and no other thickness was tried.", "The remaining notes are on the crystal's structure and ground state.", "Without a U, r²SCAN can turn an insulating oxide or halide with moments into a metal.", "r²SCAN can give a metal moments that are too large, or that the real one lacks, and can choose the wrong order."], "caution": "Some of these results are doubtful; see the notes after them.", "structure": {"cell": {"a": 5.748, "b": 5.74, "c": 8.161, "beta": 90.94}, "sites": [["Mg", "1a", 0, 0, 0], ["Mg", "2m", 0.2464, 0, 0.3772], ["Mg", "2n", 0.2482, 0.5, 0.1261], ["Al", "1d", 0.5, 0, 0], ["Al", "1f", 0, 0.5, 0.5], ["Al", "1h", 0.5, 0.5, 0.5], ["Al", "4o", 0.257, 0.2504, 0.7473], ["O", "2m", 0.0419, 0, 0.7507], ["O", "2m", 0.4818, 0, 0.7629], ["O", "2n", 0.0305, 0.5, 0.7357], ["O", "2n", 0.4777, 0.5, 0.7313], ["O", "4o", 0.2504, 0.2789, 0.5126], ["O", "4o", 0.2671, 0.2333, 0.9795]], "relaxed_in": "r²SCAN", "starting_structure": "a calculated one from the Materials Project", "slab": {"atoms": 56, "thickness_A": 11.5, "surface_cell": {"a": 5.75, "b": 8.16, "gamma": 90.9}}}, "values": {"mean_surface_energy_J_per_m2": 1.9, "work_function_eV": null, "mean_tensile_surface_stress_averaged_over_directions_N_per_m": -1.0, "outer_atoms_move_out_from_slab_middle_A": [{"Mg": -0.21, "Al": -0.35, "O": 0.02}, {"O": 0.06}]}, "ground_state": {"method": "r²SCAN", "program": "dft", "energy_above_hull_meV_per_atom": 56, "magnetic_order": "ferromagnetic", "kind_of_order_is_decided_in_this_method": false}, "notes_on_the_results": {"notes": ["The crystal has next to no gap, but the slab has one of 0.47 eV, and its Fermi level is taken at the middle of that. So its levels are unreliable, and aren't given as values.", "By its gap, even the slab's middle seems to have lost the crystal's carriers. So the surface energy and stress may depend on the slab's thickness, and needn't be a thick crystal's.", "Another cut of this face gives 1.91 J/m², as the mean of its two sides.", "The remaining notes are on the crystal's structure and ground state.", "The ground state's Fermi level lies about 0.2 eV below a gap of about 5.8 eV, with 1 hole between them for every 28 atoms. A functional without exact exchange, or a high symmetry, can spread out a carrier that the real crystal traps."]}, "run_times": {"this_property": ["The learned potential PET-OMat, first guess at the structure, which DFT may not use (28 atoms): 9 s on 4 vCPUs (Intel Xeon).", "The learned potential PET-OMat, screening and relaxations of candidate slabs, 4 runs: from 72 s (at most 96 atoms, 1 face) to 4.3 min (at most 200 atoms, 5 faces) on 16 vCPUs (Intel Xeon), summing to 10 min.", "r²SCAN relaxation in a fixed cell, 5 runs (56 atoms, spin-polarised, cell with vacuum): from 62 s (35 k-points, 6 steps) to 2.9 min (49 k-points, 6 steps) on 16 vCPUs (AMD EPYC), summing to 7.8 min.", "r²SCAN single point (56 atoms, 100 k-points, spin-polarised, cell with vacuum): 9 s on one H100 GPU.", "r²SCAN single point, 7 runs (spin-polarised): from 33 s (28 atoms, 840 k-points) to 3.5 min (56 atoms, 70 k-points, cell with vacuum) on 16 vCPUs, summing to 13 min.", "r²SCAN single point with band energies (56 atoms, 70 k-points, bands at 29 k-points, spin-polarised, cell with vacuum): 4.4 min on 16 vCPUs (Intel Xeon).", "Together these used 9.4 vCPU-hours and 9 s of an H100.", "These runs were for 5 cuts of its faces together."]}}